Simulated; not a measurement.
{"formula": "Ba2Pt3CuSb4", "space_group": "P-4m2", "property": "Bader charges", "method": {"name": "r²SCAN, with Bader's analysis of the density", "program": "our DFT code", "known_error": "In our tests on over 100 crystals, our DFT code's and VASP's mean charges of an element differed by 0.01 e in the median, and by about 0.3 e at most, in perchlorates, where our DFT code's match a calculation with all the electrons."}, "notes": ["Sites are numbered by element in the order of the structure's list, and are given only where an element's atoms differ by 0.05 e or more.", "A Bader charge is not an oxidation state: in a salt it's usually smaller, and in an alloy it also counts how the atoms share the space.", "Our own script averages the atoms' charges, and gives any maximum of the density on a bond between two like atoms of a non-metal or metalloid to those atoms.", "Electrons between the atoms, as in an electride, count as an atom's unless the density has a maximum there.", "The values leave out spin–orbit coupling."], "structure": {"cell": {"a": 4.764, "c": 10.669}, "sites": [["Ba", "2g", 0, 0.5, 0.2425], ["Pt", "1a", 0, 0, 0], ["Pt", "2g", 0, 0.5, 0.6197], ["Cu", "1b", 0.5, 0.5, 0], ["Sb", "1c", 0.5, 0.5, 0.5], ["Sb", "1d", 0, 0, 0.5], ["Sb", "2g", 0, 0.5, 0.8757]], "relaxed_in": "r²SCAN", "starting_structure": "a calculated one from the Alexandria database"}, "values": {"mean_charges_e": {"Ba": 1.31, "Pt": -1.04, "Cu": -0.01, "Sb": 0.13}, "charges_of_unlike_sites_e": {"Pt1": -0.95, "Pt2": -1.09, "Sb1": 0.36, "Sb2": 0.35, "Sb3": -0.09}, "mean_basin_volumes_Å3": {"Ba": 25.4, "Pt": 25.6, "Cu": 16.6, "Sb": 24.4}}, "ground_state": {"method": "r²SCAN", "program": "our DFT code", "energy_above_hull_meV_per_atom": 8, "magnetic_order": "none"}, "run_times": {"this_property": ["Our DFT code, r²SCAN single point with Bader charges (10 atoms, 384 k-points): 55 s on 4 vCPUs (AMD EPYC)."]}}